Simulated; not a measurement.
{"formula": "Sr6Pt2Au", "space_group": "P-31m", "property": "relaxed structure and formation energy", "method": {"name": "r²SCAN", "program": "our DFT code", "known_error": "On alloys and other crystals with few anions or none in our tests, it missed measured formation enthalpies by 0.05 eV per atom and volumes by 1.5% on average. Its competing phases and elements may have used any of our builds. Put on one zero, their energies agreed within 0.13 meV per atom in nine of ten, but about one magnetic run in fifty ended in another state."}, "notes": ["A learned potential took the relaxation's first steps, and DFT finished it. No distortion of lower symmetry was looked for, except any that an order of spins or orbitals brings, so the crystal may be unstable against one.", "The values with spin–orbit coupling rest on a further run, with no atom moved. All the others leave it out. In our tests on six compounds, our DFT code and VASP differed by 0.01 eV per atom on average in the coupling's effect on the formation energy.", "The hull is built from a list of measured and predicted phases of these elements, in the same method. Most of those were relaxed by a learned potential and then loosely by DFT, which in a few left the potential's cell as it was.", "In our tests the cohesive energies of 22 transition metals missed by 0.4 eV per atom on average, and a compound carries its elements' errors in proportion.", "The states at the Fermi level are averaged over about 0.1 eV.", "The formation energy is relative to fcc Sr (ferromagnetic in r²SCAN, unlike the real metal; the moments lower that metal by about 8 meV per Sr atom), fcc Pt and fcc Au.", "Our list of phases has no other structure of this formula, so none was compared."], "structure": {"cell": {"a": 7.523, "c": 7.142}, "sites": [["Sr", "6k", 0.34, 0, 0.2375], ["Pt", "2c", "1/3", "2/3", 0], ["Au", "1b", 0, 0, 0.5]], "relaxed_in": "r²SCAN", "before_relaxation": {"source": "a calculated one from the Alexandria database", "space_group": "P-31m", "cell": {"a": 7.561, "c": 7.15}, "sites": [["Sr", "6k", 0.3403, 0, 0.2376], ["Pt", "2c", "1/3", "2/3", 0], ["Au", "1b", 0, 0, 0.5]]}}, "values": {"formation_energy_eV_per_atom": -0.663, "energy_above_hull_meV_per_atom": 18, "cohesive_energy_eV_per_atom": 3.5, "band_gap_eV": 0.0, "states_at_fermi_level_per_eV_per_atom": 0.48, "unenhanced_sommerfeld_coefficient_mJ_per_K2_per_mol_of_atoms": 1.14, "density_g_per_cm3": 5.28, "volume_Å3_per_atom": 38.89, "magnetic_order": "none", "formation_energy_with_spin_orbit_eV_per_atom": -0.627, "band_gap_with_spin_orbit_eV": 0.0, "states_at_fermi_level_with_spin_orbit_per_eV_per_atom": 0.48, "dimensions_of_bonding": 3, "is_polar": false, "nearest_neighbours_Å": {"Sr–Pt": 3.01, "Sr–Au": 3.17}, "neighbours": {"Sr": "2 Pt at 3.01 Å and 1 Au at 3.17 Å", "Pt": "6 Sr at 3.01 Å [octahedron]", "Au": "6 Sr at 3.17 Å [octahedron]"}, "lowest_mixture_of_other_formulas": [{"formula": "Sr7Pt3", "space_group": "Pnma", "share_of_atoms": 0.741, "formation_energy_eV_per_atom": -0.664, "structure_is_from": "the Materials Project"}, {"formula": "Sr5Au4", "space_group": "Pnma", "share_of_atoms": 0.167, "formation_energy_eV_per_atom": -0.751, "structure_is_by_analogy": true}, {"formula": "Sr3Au2", "space_group": "R-3", "share_of_atoms": 0.093, "formation_energy_eV_per_atom": -0.693, "structure_is_from": "the Materials Project"}], "energy_above_that_mixture_meV_per_atom": 18}, "notes_on_the_results": {"notes": ["No lower state came from starting with parallel spins."]}, "run_times": {"relaxation_and_ground_state": ["The learned potential PET-MAD, first guess at the structure, which DFT may not use (9 atoms): 9 s on 4 vCPUs (Intel Xeon).", "Our DFT code, r²SCAN single point, 4 runs (9 atoms): from 10 s (5×5×5 k-mesh, light settings) to 27 s (36 k-points, spin-polarised) on 4 vCPUs (Intel Xeon), summing to 76 s.", "Our DFT code, r²SCAN relaxation, 2 runs (9 atoms): 7 s (7×7×7 k-mesh, 2 steps) and 8 s (150 k-points, 5 steps) on 16 vCPUs.", "Our DFT code, r²SCAN single point with band energies (9 atoms, 150 k-points, bands at 106 k-points): 24 s on 16 vCPUs (Intel Xeon).", "Our DFT code, r²SCAN single point with density of states (9 atoms, 4×4×4 k-mesh, 8×8×8 k-mesh for the density of states): 25 s on 4 vCPUs (Intel Xeon).", "Our DFT code, r²SCAN+SOC single point with density of states (9 atoms, 4×4×4 k-mesh, 8×8×8 k-mesh for the density of states): 21 s on 16 vCPUs (AMD EPYC).", "Together these used 23 vCPU-minutes."]}}